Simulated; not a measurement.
{"formula": "Tl4Nb2O7", "space_group": "P-3m1", "property": "relaxed structure and formation energy", "method": {"name": "r²SCAN+rVV10", "program": "our DFT code", "known_error": "On layered crystals in our tests, it missed measured formation enthalpies by 0.08 eV per atom and volumes by 1.9% on average. Its competing phases and elements may have used any of our builds. Put on one zero, their energies agreed within 0.13 meV per atom in nine of ten, but about one magnetic run in fifty ended in another state."}, "notes": ["A learned potential took the relaxation's first steps, and DFT finished it. No distortion of lower symmetry was looked for, except any that an order of spins or orbitals brings, so the crystal may be unstable against one.", "The values with spin–orbit coupling rest on a further run, with no atom moved. All the others leave it out. In our tests on six compounds, our DFT code and VASP differed by 0.01 eV per atom on average in the coupling's effect on the formation energy.", "The hull is built from a list of measured and predicted phases of these elements, in the same method. Most of those were relaxed by a learned potential and then loosely by DFT, which in a few left the potential's cell as it was.", "In our tests the cohesive energies of 22 transition metals missed by 0.4 eV per atom on average, and a compound carries its elements' errors in proportion.", "Without spin–orbit coupling, which lowers free atoms of Tl, Pb, Bi and Po, the cohesive energy is too high.", "A label such as Tl1 counts that element's sites, in the structure's order.", "The formation energy is relative to hcp Tl, bcc Nb and O₂ molecules.", "Our list of phases has no other structure of this formula, so none was compared.", "The gap in r²SCAN+rVV10 is typically 20 to 30% too narrow, by our tests."], "structure": {"cell": {"a": 6.131, "c": 7.877}, "sites": [["Tl", "2d", "1/3", "2/3", 0.1034], ["Tl", "2d", "1/3", "2/3", 0.5726], ["Nb", "2c", 0, 0, 0.2443], ["O", "1a", 0, 0, 0], ["O", "6i", 0.1636, 0.8364, 0.3161]], "relaxed_in": "r²SCAN+rVV10", "before_relaxation": {"source": "a calculated one, made by putting other elements into a structure from the Materials Project or the Crystallography Open Database and relaxing it with the learned potential PET-OMat", "space_group": "P-3m1", "cell": {"a": 6.37, "c": 8.218}, "sites": [["Tl", "2d", "1/3", "2/3", 0.1089], ["Tl", "2d", "1/3", "2/3", 0.5545], ["Nb", "2c", 0, 0, 0.2378], ["O", "1a", 0, 0, 0], ["O", "6i", 0.16, 0.84, 0.309]]}}, "values": {"formation_energy_eV_per_atom": -1.925, "energy_above_hull_meV_per_atom": 47, "cohesive_energy_eV_per_atom": 5.22, "band_gap_eV": 2.6, "gap_is_direct": false, "least_direct_gap_eV": 2.93, "density_g_per_cm3": 7.22, "volume_Å3_per_atom": 19.72, "magnetic_order": "none", "formation_energy_with_spin_orbit_eV_per_atom": -1.875, "band_gap_with_spin_orbit_eV": 2.51, "least_direct_gap_with_spin_orbit_eV": 2.84, "dimensions_of_bonding": 2, "is_polar": false, "nearest_neighbours_Å": {"Nb–O": 1.83, "Tl–O": 2.46}, "neighbours": {"Tl1": "3 O at 2.46 Å [TlO₃ trigonal pyramid]", "Tl2": "9 O (3 at 2.71 and 6 at 3.19 Å)", "Nb": "4 O (3 at 1.83 and 1 at 1.92 Å) [NbO₄ tetrahedron]", "O1": "2 Nb at 1.92 Å (180° apart)", "O2": "1 Nb at 1.83 Å and 4 Tl (1 at 2.46, 1 at 2.71 and 2 at 3.19 Å)"}, "shortest_distances_of_other_pairs_Å": {"Tl–Tl": 3.7, "Tl–Nb": 3.71, "Nb–Nb": 3.85}, "lowest_mixture_of_other_formulas": [{"formula": "TlNbO3", "space_group": "Cc", "share_of_atoms": 0.769, "formation_energy_eV_per_atom": -2.359, "structure_is_from": "the Materials Project"}, {"formula": "Tl2O", "space_group": "R-3m", "share_of_atoms": 0.231, "formation_energy_eV_per_atom": -0.68, "structure_is_from": "the Materials Project"}], "energy_above_that_mixture_meV_per_atom": 47}, "notes_on_the_results": {"notes": ["Through its 3 O, Tl1 shares a face with 1 Tl, edges with 3 Tl, and corners with 3 Nb. Through its 9 O, Tl2 shares faces with 4 Tl, edges with 3 Tl and 3 Nb, and corners with 6 Tl and 3 Nb. Through its 4 O, Nb shares edges with 3 Tl, and corners with 6 Tl and 1 Nb (Nb–O–Nb 180°).", "The strongest bonds, judged by their lengths, form layers, and the shortest contact between those is Tl–O at 3.19 Å.", "The relaxed crystal is itself among the listed phases, one built by analogy with a form of Tl₄V₂O₇.", "No moments survive from a start with parallel spins.", "The band gap is indirect, from Γ to K. The least direct gap lies at a point near k = (0.36, 0.28, 0). Here k is in the reciprocal axes of the conventional cell."]}, "run_times": {"relaxation_and_ground_state": ["The learned potential PET-MAD, first guess at the structure, which DFT may not use (13 atoms): 15 s on 4 vCPUs (Intel Xeon).", "Our DFT code, r²SCAN+rVV10 single point, 2 runs (13 atoms, 36 k-points): 6 s and 9 s (spin-polarised) on 4 vCPUs (AMD EPYC).", "Our DFT code, r²SCAN+rVV10 relaxation (13 atoms, 36 k-points, 8 steps): 13 s on 4 vCPUs (Intel Xeon).", "Our DFT code, r²SCAN+rVV10 relaxation (13 atoms, 144 k-points, 2 steps): 5 s on 16 vCPUs (AMD EPYC).", "Our DFT code, r²SCAN+rVV10 single point with band energies, 3 runs (13 atoms, 36 k-points): from 6 s (bands at 7 k-points) to 40 s (bands at 39 k-points) on 4 vCPUs, summing to 54 s.", "Our DFT code, r²SCAN+rVV10+SOC single point with band energies (13 atoms, 36 k-points, bands at 9 k-points): 8 s on 16 vCPUs (AMD EPYC).", "Together these used 9.9 vCPU-minutes."]}}